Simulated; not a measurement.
{"fragment": "O3", "formula": "O3", "covered_by": "dmpd*, 2 in the cell, or 1.3 a nm²", "abbreviations": {"dmpd": "2,4-dimethylpentadienyl, C7H11"}, "face": "Ru(0001)", "about": "Part of a network of reactions for the thermal atomic layer deposition of Ru on itself. The slab was cut from the crystal at rev-vdW-DF2's lattice (a = 2.711, c = 4.276 Å), and is 6.4 Å thick, with its lowest 50% of atoms held. In rev-vdW-DF2's tests of this slab with Cl, CO and an adatom, a finer k-mesh than the energies' moved an energy of adsorption by up to 0.01 eV (0.5%), a wider cell (where the site was the same) by 0.01 eV (0.6%), and more held layers by 0.07 eV (3.3%), where the percentages are of those energies' mean size.", "method": "Plane-wave PAW DFT in our DFT code. rev-vdW-DF2 made the structures and vibrations, from starts that learned potentials proposed, and r²SCAN+rVV10, optB88-vdW and RPBE are single points on those structures. optB88-vdW is close kin to rev-vdW-DF2, so their agreement shows little. RPBE has no dispersion, so it binds large fragments too weakly, to the slab and to each other. A star marks what is adsorbed. Energies are electronic, with no zero-point energy unless they say so. PET-MAD ran with D3 dispersion. The slab is Ru100, with its lowest 50 atoms held, in a cell of 1.59 nm² by 25 Å, with a dipole correction. Its k-mesh is 2×2 shifted for structures and 3×3 shifted for energies, which are extrapolated from a Gaussian smearing of 0.2 eV. Each energy had a search for lower electronic states. rev-vdW-DF2's also tested for a magnet, and the other methods have spin only where it found one. In a bond or a structure the slab's atoms are marked (s) and the layer's (l), and z is from the slab's highest atom under the layer alone. Atoms count as bonded within 1.22 times the sum of their covalent radii plus 0.1 Å, and hollows of different stacking aren't told apart. Wavenumbers are with the slab held still, so by the reduced mass the stretch of a bond to one of its atoms is too low, by up to about half where that atom is much the lighter. The layer is held still too, so the stretch of a heavy atom's bond to one of its light atoms can be several times too low. The layer's copies are spectators, and whatever the equation names is added to them. Every structure has that same count, which stay whole on the slab but are arranged anew, and its energy is taken against the layer alone, as its own search arranged it, which needn't be the lowest way. What is added can squeeze the spectators into the rest of a small cell, which can cost more than on a wide face at this coverage. Only a metal atom that is added, bare or in a complex, may bond to spectators, and not if one of its ligands is their like. Any other bond to one counts as another species, and so as another step. Whether such a layer would form, or last at a process's temperature, isn't tested here.", "the_layer_alone_in_rev-vdW-DF2": {"copies_by_their_bonds": {"C to 1 Ru (×3); C to 3 Ru (×2); H to 1 Ru": 2}}, "known_errors": ["Against 9 binding energies of H, O and small molecules on Ru, Rh and Ir, derived from measurements, the mean absolute error was 0.33 eV (29% of the mean size) in rev-vdW-DF2, 0.49 (43%) in r²SCAN+rVV10, 0.33 (29%) in optB88-vdW and 0.29 (25%) in RPBE. In rev-vdW-DF2, all of them were too strong. RPBE's error is mostly that of NH₃ and two alkanes, which it binds too weakly or not at all. In rev-vdW-DF2, 7 differences between them of over 0.2 eV (0.61 on average) were 25% off, and 100% had the right sign. So rev-vdW-DF2 missed our pass mark (0.2 eV and 25%, with differences under 50% off and 85% right in sign). Trends between faces are barely tested. No measured case had a halogen, a precursor or a large ligand, or was on Mo or a compound.", "That check is of clean faces. Among spectators only two values were checked, water's binding among O on Ru and CO's barrier to burning among O on Rh (with 0.44 of a layer, against the measured 0.5), and the mean absolute error was 0.18 eV (20% of the mean size) in rev-vdW-DF2, 0.33 (37%) in r²SCAN+rVV10, 0.18 (21%) in optB88-vdW and 0.27 (30%) in RPBE. These are too few for a pass.", "A lower arrangement may exist. A fragment that is no step's reactant has seldom had such a start.", "Of 161 random states and tops on covered faces, a search twice as long from another seed found one lower by over 0.1 eV for 29 (18%), by 1.12 eV at most, and only a higher one for 25. It found one for 1 of the 2 that had none.", "In 14 random cases with no spin in the narrower cells, VASP's r²SCAN+rVV10 gave the saddles' heights over their two ends within 0.008 eV of this program's on average (1.0% of their mean size), and 0.04 eV at worst."], "search": "The learned potential PET-MAD relaxed 56 starts, and then 32 changes to the lowest. The starts brought the free molecule down onto the layer or into a hole in it, or took its poses from the clean face, so a lower form may lie behind a barrier. Some were set aside, as it broke up (47 starts). Another learned potential relaxed the lowest again. DFT relaxed 5 of the proposed structures.", "reaction": "O3(g) → O3*", "its_energy_eV": {"covered": {"rev-vdW-DF2": -0.91, "r²SCAN+rVV10": -1.02, "optB88-vdW": -1.02, "RPBE": -0.5, "range": "0.52 eV, 60% of their mean size (0.11 eV without RPBE)", "signs": "agree"}}, "entrance": "PET-MAD pressed the molecule through the layer onto the slab and lifted it off in several ways, and DFT relaxed only the highest point of the lowest one or two, with the height of its centre held and springs that keep its bonds from stretching far, which can raise it. A point whose layer then moved by over 0.8 Å is passed over, so the easiest way in may be lower. It lay 6.0 Å from the slab, and at -0.73 eV against the free molecule in rev-vdW-DF2. So no clear barrier over the gas was seen, but the potential may hide one further in. The layer moved by up to 0.3 Å in that relaxation, so a point further in may lie higher.", "in_rev-vdW-DF2": {"bonded": "it lies clear of the slab", "bonds_to_the_slab_Å": "none, and the nearest contact is 4.45 Å", "own_bonds_Å": {"O1–O2": 1.32, "O2–O3": 1.33}, "bader_charge_e": -0.54, "bader_charges_e": {"O1": -0.32, "O2": 0.11, "O3": -0.32}, "work_function_eV": {"the_layer_alone": 3.85, "with_it": 4.81}, "moment_of_the_cell_μB": 0.58, "wavenumbers_cm-1": "24 63 75 90 119 173 632 884 1009", "to_the_nearest_spectators_Å": ["O1–H(l) 2.18", "O3–H(l) 2.19"], "structure_Å": "O1 0.00 0.00 4.35; O2 -0.93 0.67 5.01; O3 -1.82 1.31 4.26; H(l) 0.48 1.77 3.18; H(l) -2.16 -0.54 3.14"}, "notes": ["On the clean face it relaxed to O2* + O*.", "Some of the clean face's values are from a cell of another width."], "doubts": ["Some of these results are doubtful; see the notes after them."], "notes_on_the_results": {"doubts": ["O3* has no bond to the surface, but a Bader charge of -0.54 e in rev-vdW-DF2. The energy of such a transfer of charge depends on the cell's area, and these functionals tend to overstate it.", "In rev-vdW-DF2 4 of 5 starts of O3* didn't stay as they were. The lowest of those became 3 O*, 9.02 eV below the given state, which may be short-lived.", "On PET-MAD 47 of 56 starts of O3* broke up, so it may split where it reaches the slab, as most of those starts put it in a ready hole in the layer. Its state is only the lowest that stayed whole."]}, "run_times": ["a search for a fragment's layers with the learned potential PET-MAD (244 atoms): 5,777 s on 16 vCPUs (AMD EPYC).", "anneals by molecular dynamics, and relaxations with a learned potential, and not DFT (136 atoms): 109 s on one shared H100.", "relaxations with a learned potential, and not DFT, 2 runs (136 to 139 atoms): 1 to 2 s each on one shared H100.", "rev-vdW-DF2 relaxation of a slab in our DFT code, 10 runs (136 to 139 atoms): 282 to 1,545 s each on 16 vCPUs (AMD EPYC, Intel Xeon).", "rev-vdW-DF2 single point on a slab in our DFT code, with a search for lower electronic states, 6 runs (136 to 139 atoms): 88 to 2,143 s each on 16 vCPUs (AMD EPYC).", "a search for a fragment's poses with the learned potential PET-MAD (103 atoms): 929 s on 16 vCPUs (AMD EPYC).", "a search for a fragment's poses among spectators with the learned potential PET-MAD (139 atoms): 1,712 s on 16 vCPUs (Intel Xeon).", "r²SCAN+rVV10 single point on a slab in our DFT code, with a search for lower electronic states, 2 runs (136 atoms): 489 to 525 s each on 16 vCPUs (AMD EPYC).", "optB88-vdW single point on a slab in our DFT code, with a search for lower electronic states, 2 runs (136 atoms): 137 to 145 s each on 16 vCPUs (AMD EPYC).", "RPBE single point on a slab in our DFT code, with a search for lower electronic states, 2 runs (136 atoms): 97 to 117 s each on 16 vCPUs (AMD EPYC).", "rev-vdW-DF2 relaxation with a molecule's height held in our DFT code, with the learned potential PET-MAD choosing the steps, 2 runs (139 atoms): 604 to 705 s each on 16 vCPUs (Intel Xeon).", "r²SCAN+rVV10 single point on a slab in our DFT code, with a search for lower electronic states, 2 runs (139 atoms): 584 to 591 s each on 32 vCPUs (AMD EPYC).", "optB88-vdW single point on a slab in our DFT code, with a search for lower electronic states, 2 runs (139 atoms): 348 to 429 s each on 32 vCPUs (AMD EPYC).", "RPBE single point on a slab in our DFT code, with a search for lower electronic states, 2 runs (139 atoms): 349 to 899 s each on 32 vCPUs (AMD EPYC, Intel Xeon).", "rev-vdW-DF2 force constants of an adsorbate by finite differences in our DFT code (139 atoms): 1,369 s on 16 vCPUs (AMD EPYC).", "rev-vdW-DF2 single point on a slab in our DFT code, with a search for lower electronic states (139 atoms): 754 s on 32 vCPUs (AMD EPYC)."]}